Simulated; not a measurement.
{"film": "amorphous In–Ga–Zn oxide (In:Ga:Zn = 4:2:3)", "defect": "an oxygen vacancy", "method": "Plane-wave PAW DFT in VASP 6.6.1, with the potentials In_d, Ga_d_GW, Zn, O and H, at 450 eV, in a periodic amorphous cell of about 72 metal atoms, made self-consistent at the one k-point (¼, ¼, ¼). Each run begins with a rough one in PBEsol, which in a charged cell gives a BRMIX warning, as it starts from neutral atoms. Every run is a single point at a structure that r²SCAN relaxed in our DFT code, in a cell that a learned potential had quenched. A defect's structure is a minimum from a search about one site. It needn't be the lowest there, nor its charge the stable one. The cell has one defect for about 100 O, and a uniform background cancels any charge. Its O are matched to the perfect film's by the least movement, which also names any vacant site, and a distance from the defect is from the nearest of that site and its H. r²SCAN and LAK are meta-GGAs, and HSE06 is a screened hybrid. A shift is a core electron's binding energy, as XPS sees it, less its element's mean in the perfect cell. An initial-state shift has no hole, and is that of the depth of r²SCAN's 1s level, for the metals too. A shift with the hole comes from the cost in total energy of taking an electron from one atom's O 1s, In 3d, Ga 2p or Zn 2p shell and out of the cell, while the valence electrons relax, without spin, and the atoms and the other core electrons are held. That cost less the 1s level's depth is set against its mean over eight O, or two atoms of that metal, drawn at random from the perfect cell, and the difference is added to the initial-state shift. A defect's cell is aligned with the perfect one on the levels of the half of the atoms that lie furthest from the defect. The atoms described are any hydroxyl's O, the nearest metal to any H on metal and, where electrons are trapped, the nearby metal or pair of metals whose spheres gain most s electrons in r²SCAN. Beside an H, those must also match the metals that hold the electrons in our DFT code. If that leaves no O or no metal, the most changed one is added, which is that within 4 Å whose 1s level the defect moves most, up or down. In, Ga and Zn count as bonded to O within 2.65, 2.35 and 2.5 Å, and to H within 2.45, 2.2 and 2.25, and H to O within 1.3.", "film's_making": "The film is modelled by 6 cubic, periodic and stoichiometric cells of 168 atoms, with no surface and no hydrogen of their own. A learned potential cooled each from a melt, at 10 K/ps from 1,900 to 700 K, at no pressure. 2 more of this film's cells were dropped for beginning to crystallise. r²SCAN relaxed the cells to zero pressure, though a cube keeps a shear stress of about 1 GPa, and aged them: it put a vacancy (neutral, and +2) or a proton at each O, or a hydride beside each metal atom, relaxed, undid that and relaxed again, and kept any form that was over 0.04 eV lower with no O–O or metal–metal bond. A wider search can still find lower ones. A sputtered or ALD film isn't made so, and its structure may differ.", "known_errors": "An initial-state shift can have the wrong sign beside a defect: in our first 450 or so defects, r²SCAN's hole added 0.4 to 1.0 eV at a hydroxyl, and took 0.3 to 1.0 eV from a metal with trapped electrons, 0.2 ± 0.1 from a hydride's metal and 0.1 ± 0.2 from an O beside a vacancy. Beside a charged defect that was alone, with no free carriers, the shifts would be roughly 0.2 eV higher for each positive charge and lower for each negative one, which can be 100% of them, and that isn't added. The few drawn atoms leave the zero of the shifts with a hole unsure by about 0.04 eV, or 8% of a shift of 0.5 eV. In five defects' cells, a cutoff of 600 eV or four k-points moved r²SCAN's shifts by at most 0.01 eV, or 2% of their mean size. Between gases, such shifts were within about 5% of those of PySCF with all electrons, though each metal had only two or three gases. No larger cell was tried, and no second code has repeated a film.", "lab_check": "Against hydroxyls' measured O 1s shifts in eight crystalline hydroxides and oxyhydroxides, r²SCAN's were 14% (0.16 eV) off on average, mostly too small, which passes our bar of 25%. LAK's and HSE06's were 12% off. In amorphous InGaZnO₄, ZnGa₂O₄ and ZnAl₂O₄, seven separations of O 1s from a metal's line, less the same in that metal's own oxide, were 92% (0.23 eV) off in r²SCAN, which misses that bar, though the sources themselves scatter by 0.1 to 0.3 eV. The shifts of metal–metal bonds in GaSe and InSe had the right sign and were 33% too small, but are too few for a test. No shift at a vacancy or a hydride was checked.", "series": "XPS shifts: oxygen vacancies in amorphous In–Ga–Zn oxide (In:Ga:Zn = 4:2:3)", "cell": {"name": "cell 4, site 166", "atoms_with_no_defect": "In32 Ga16 Zn24 O96", "side_Å": 12.96, "film's_density_g/cm³": 6.04}, "charge": "+2", "metals_about_the_vacant_site_in_the_perfect_film": "In2GaZn", "atoms_within_4_Å_of_the_defect_or_described_below,_by_their_numbers_in_this_cell,_xyz_in_Å": "the vacant site: 0.00 0.00 0.00; Zn 55: 1.51 -0.92 -0.36; O 74: 2.16 0.80 -0.20; O 152: 0.44 -1.05 -2.09; O 85: -2.20 0.15 -1.19; Ga 35: -1.31 -1.34 -1.69; In 26: 0.84 2.37 -0.48; In 16: -2.38 1.01 0.73; O 140: -1.27 2.61 -0.23; O 101: 1.26 -2.72 0.19; O 90: 1.14 2.44 1.69; O 96: -1.51 -2.76 -0.55; O 126: 0.09 2.01 -2.52; O 79: -1.60 0.94 2.76; O 78: -0.56 -2.01 2.60; O 95: -3.03 -0.94 1.47; Zn 68: -0.50 -3.29 1.13; Zn 62: 2.91 1.30 1.57; O 123: 3.05 -1.10 1.85; In 29: 0.62 0.30 -3.68; In 9: 0.24 1.83 3.46; Ga 47: -2.10 -0.93 3.21", "about_this_form": ["This form is a minimum in r²SCAN, but not in HSE06. Relaxing it in HSE06 in our DFT code led to another structure, with a move of 1.1 Å and a formation energy about 0.2 eV lower. All values here, HSE06's included, are at r²SCAN's structure."], "atoms": [{"line": "O 1s of atom 152", "is": "the most changed O within 4 Å", "neighbours_(and_how_many_O_each_metal_has)": "Ga at 1.82 Å (4 O), Zn at 2.04 Å (3 O), In at 2.10 Å (5 O)", "from_the_defect_Å": 2.38, "in_the_perfect_film": "Ga at 1.78 Å (4 O), In at 2.05 Å (5 O)", "moved_from_there_Å": 0.79, "initial-state_shift_in_r²SCAN_eV": 0.2, "of_which_the_change_from_the_perfect_film_eV": 0.76, "shift_with_the_hole_eV": {"r²SCAN": 0.21, "LAK": 0.22, "HSE06": 0.22}}, {"line": "Zn 2p of atom 55", "is": "the most changed metal within 4 Å", "neighbours": "O at 1.85, 1.90 and 2.04 Å; nearest metal Ga at 3.15 Å", "from_the_defect_Å": 1.81, "in_the_perfect_film": "O at 1.96, 2.01, 2.09, 2.12 and 2.16 Å; nearest metal Zn at 2.92 Å", "moved_from_there_Å": 1.25, "initial-state_shift_in_r²SCAN_eV": 0.82, "of_which_the_change_from_the_perfect_film_eV": 1.06, "shift_with_the_hole_eV": {"r²SCAN": 0.66, "LAK": 0.66, "HSE06": 0.69}}], "other_atoms_within_4_Å": {"columns": "the atom (and its neighbours), its distance from the defect in Å, its initial-state shift in r²SCAN, and the change in that from the perfect film, in eV", "rows": ["O 74 (InZn2, was InZn3) 2.32 -0.07 0.22", "O 85 (InGaZn) 2.51 0.04 0.36", "Ga 35 (4 O) 2.52 -0.07 0.29", "In 26 (5 O, was 6 O) 2.56 0.17 -0.19", "In 16 (5 O) 2.68 0.37 0.32", "O 140 (In3Ga) 2.91 -0.03 -0.41", "O 101 (In2Zn2) 3.01 0.21 0.06", "O 90 (In2Zn2) 3.18 0.06 -0.05", "O 96 (In2GaZn) 3.19 0.14 -0.11", "O 126 (In4) 3.23 0.10 -0.26", "O 79 (In3Ga, was In3) 3.32 0.21 0.58", "O 78 (Ga2Zn, was InGaZn) 3.33 -0.26 0.02", "O 95 (In2GaZn) 3.50 0.03 -0.23", "Zn 68 (5 O, was 4 O) 3.52 -0.44 -0.80", "Zn 62 (5 O, was 4 O) 3.55 0.08 0.06", "O 123 (InGaZn) 3.74 -0.25 -0.21", "In 29 (5 O) 3.75 -0.05 0.06", "In 9 (4 O, was 5 O) 3.92 0.40 0.38", "Ga 47 (5 O) 3.95 -0.02 -0.15"]}, "initial-state_shifts_in_r²SCAN_of_the_cell's_95_O": {"mean_change_from_the_perfect_film_of_the_12_within_4_Å_eV": 0.06, "greatest_eV": {"here": 1.07, "at_the_same_sites_in_the_perfect_film": 0.89}, "number_over_+0.8_eV": {"here": 2, "at_the_same_sites_in_the_perfect_film": 2}}, "rough_addition_to_the_shifts_beside_the_defect_if_it_were_alone,_with_no_background_or_free_carriers,_as_a_point_charge_in_the_film's_calculated_static_permittivity_eV": 0.39, "mean_seconds_for_one_hole_on_16_vCPUs,_with_the_last_two_starting_from_r²SCAN's_orbitals": {"the start in PBEsol": 356, "r²SCAN": 556, "LAK": 592, "HSE06": 2951}, "run_times": ["r²SCAN ground state, with core levels and field gradients, in VASP, 2 runs (167 to 168 atoms): 431 to 927 s each on 16 vCPUs (AMD EPYC).", "single points with a core hole in r²SCAN, then LAK, then HSE06, in VASP, 2 runs (167 atoms): 3,523 to 5,392 s each on 16 vCPUs (Intel Xeon).", "LAK ground state, with core levels and field gradients, in VASP (167 atoms): 516 s on 16 vCPUs (Intel Xeon).", "HSE06 ground state, with core levels and field gradients, in VASP (167 atoms): 4,282 s on 16 vCPUs (AMD EPYC)."]}